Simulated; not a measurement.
{"conductor": "Ru (hcp)", "boundary": "(41-53) twin boundary", "disorientation_deg": 45, "series": ["The resistance of grain boundaries in Ru (hcp): twins by 180° about the boundary's normal", "The resistance of the (41-53) twin boundary in hcp conductors"], "method": "Landauer transmission at zero bias between two semi-infinite perfect crystals, from plane-wave PAW DFT in our DFT code, in r²SCAN, PBEsol and LAK (the meta-GGA of Lebeda, Aschebrock and Kümmel), all on one structure. The junction's potential comes from a slab of 199 atoms, with about 15 Å or more of each crystal, k-points that span 38 Å or more, a Gaussian smearing of 0.1 eV and no search for lower electronic states. Each crystal's potential comes from a bulk run of its own. The plane waves fade out smoothly around 450 eV in r²SCAN, 360 eV in PBEsol and 570 eV in LAK. The conductance per area, G, is averaged over the electrons' energies at 300 K, with the atoms at rest, and is summed over 282 inequivalent k-points in r²SCAN, which the program refined. With G₁ and G₂ the perfect crystals' ballistic conductances, the specific resistance is 1/G − (1/G₁ + 1/G₂)/2, a formula that takes the arriving electrons' directions to be randomised. 1 fΩ m² is 10⁻¹⁵ Ω m². In r²SCAN, PBEsol and LAK we left out the program's second self-consistent run, at 300 K and on refined k-points.", "structure_found_by": "The clean boundary is flat, ordered and at 0 K. 1,335 trials on interatomic potentials, ranked by the learned potential PET-MAD, proposed its forms. r²SCAN relaxed the best in a periodic bicrystal, whose boundaries are about 13 Å apart, and this is the lowest that ended soundly, or the simplest that ties with it. It was then set between two perfect crystals at r²SCAN's lattice, which were held at the offset of that bicrystal's grains, and r²SCAN relaxed the 18 Å between them again, in a slab with about 7 Å or more of each.", "tests": "On 15 ordered grain boundaries in 11 conductors, 25 Å of each crystal in the slab changed the resistance by at most 0.5%. Relaxing a region about 10 Å thicker around each of those boundaries changed its resistance by at most 2%. As a second code, SIESTA with TBtrans repeated 200 of our smaller ordered boundaries in PBEsol, on the same structures and by the same formula. Of those, 95 had a guest, and 183 were drawn at random. It gave no result on 2 more. Our DFT code's whole resistance differed from SIESTA's by a median 1.3%, and by at most 20%.", "lab_check": "This method missed its lab check. As a share of what measured polycrystals show for each boundary crossed, which is itself uncertain by up to twofold, the median resistance of clean coincidence boundaries was about 90% in Al, 20% in Cu and 20% in Ni. Against less certain measurements it was about 50% in Au and 80% in Mo. Aluminium's coherent twin resisted 9 times as much as in its one measurement, in each of two programs. Earlier studies by this method missed too, as real boundaries in bulk metals resisted more than the calculated ones.", "results": {"r²SCAN": {"specific_resistance_fOhm_m2": 0.655, "conductance_per_fOhm_m2": 0.7717, "perfect_crystal's_ballistic_conductance_per_fOhm_m2": 1.56, "percent_of_channels_reflected": 50.6, "program's_estimate_of_the_k_sum's_error_in_the_conductance_percent": 0.9}, "PBEsol": {"specific_resistance_fOhm_m2": 0.655, "conductance_per_fOhm_m2": 0.7697, "perfect_crystal's_ballistic_conductance_per_fOhm_m2": 1.55, "percent_of_channels_reflected": 50.4, "program's_estimate_of_the_k_sum's_error_in_the_conductance_percent": 0.9}, "LAK": {"specific_resistance_fOhm_m2": 0.661, "conductance_per_fOhm_m2": 0.7692, "perfect_crystal's_ballistic_conductance_per_fOhm_m2": 1.57, "percent_of_channels_reflected": 50.9, "program's_estimate_of_the_k_sum's_error_in_the_conductance_percent": 0.9}}, "range_across_methods_as_percent_of_their_mean": 0.9, "resistivity_that_one_such_boundary_across_a_line_every_10_nm_would_add_uOhm_cm": {"r²SCAN": 6.55, "PBEsol": 6.55, "LAK": 6.61}, "copper_calculated_likewise": {"boundary": "Σ5 (210)[001] symmetric tilt boundary", "specific_resistance_fOhm_m2": {"r²SCAN": 0.142, "PBEsol": 0.14, "LAK": 0.146}, "this_boundary's_over_that": {"r²SCAN": 4.6, "PBEsol": 4.7, "LAK": 4.5}}, "the_boundary": {"about": "In r²SCAN, for the clean boundary in the periodic bicrystal. A bond joins atoms within 3.24 Å. An atom is disturbed if its neighbours lie, as a root mean square, over a tenth of the shortest bond from their places in either grain.", "lattice_constants_A": [2.704, 2.704, 4.262], "energy_J_m2": 2.193, "excess_volume_A3_per_A2": 0.33, "repeat's_area_A2": 56.1, "the_boundary's_plane_is": "no mirror or glide plane", "disturbed_atoms_per_nm2": 32.1, "net_bonds_missing_per_nm2": 17.8, "shortest_distances_A": {"bicrystal": {"Ru–Ru": 2.26}, "bulk": {"Ru–Ru": 2.64}}}, "its_electrons": {"method": "r²SCAN", "percent_reflected_at_0.15_eV_below_the_Fermi_level_at_it_and_0.15_eV_above": [50, 51, 52], "least_and_most_Bader_charge_e": {"between_the_crystals": {"Ru": [-0.04, 0.02]}, "in_the_lower_crystal": {"Ru": 0.0}}}, "structure": {"repeat_in_the_plane_A": [[6.3328, 0.0, 0.0], [-2.3271, 8.8635, 0.0]], "lower_crystal": {"fills_the_heights_below_A": 3.504, "vectors_A": [[6.3328, 0.0, 0.0], [-2.3271, 8.8635, 0.0], [-1.732, 2.0202, 0.4809]], "atoms_A": [["Ru", -0.482, 8.629, 6.269], ["Ru", -0.761, 6.293, 7.471]]}, "atoms_between_A": [["Ru", 2.109, 7.861, 3.625], ["Ru", -0.479, 7.392, 3.866], ["Ru", 2.703, 1.015, 4.106], ["Ru", 0.112, 0.552, 4.352], ["Ru", 0.968, 3.035, 4.579], ["Ru", 4.714, 2.567, 4.826], ["Ru", -0.76, 5.064, 5.073], ["Ru", 2.982, 4.593, 5.307], ["Ru", 3.839, 7.083, 5.543], ["Ru", 1.251, 6.616, 5.79], ["Ru", 4.429, 0.23, 6.047], ["Ru", -0.481, 8.629, 6.267], ["Ru", 2.705, 2.25, 6.508], ["Ru", 0.11, 1.778, 6.745], ["Ru", 0.972, 4.286, 6.982], ["Ru", 4.718, 3.817, 7.233], ["Ru", -0.76, 6.317, 7.478], ["Ru", 2.987, 5.833, 7.684], ["Ru", 3.849, 8.292, 7.946], ["Ru", 1.246, 7.865, 8.258], ["Ru", 4.432, 1.484, 8.457], ["Ru", 1.849, 0.984, 8.679], ["Ru", 2.692, 3.488, 8.861], ["Ru", 0.121, 3.007, 9.12], ["Ru", 0.99, 5.551, 9.344], ["Ru", 4.697, 5.042, 9.619], ["Ru", -0.756, 7.523, 10.013], ["Ru", 2.98, 7.037, 10.172], ["Ru", -0.158, 0.655, 10.295], ["Ru", 3.583, 0.187, 10.663], ["Ru", 4.404, 2.726, 10.837], ["Ru", 1.884, 2.243, 11.032], ["Ru", 2.721, 4.709, 11.267], ["Ru", 0.101, 4.331, 11.31], ["Ru", 0.935, 6.734, 12.051], ["Ru", -1.641, 6.298, 12.418], ["Ru", -0.748, 8.82, 12.45], ["Ru", 2.993, 8.347, 12.452], ["Ru", -0.181, 1.937, 12.452], ["Ru", 0.139, 4.426, 13.569], ["Ru", 2.744, 4.74, 13.624], ["Ru", 1.917, 2.253, 13.843], ["Ru", 4.441, 2.765, 14.053], ["Ru", 3.618, 0.172, 14.219], ["Ru", -0.115, 0.642, 14.588], ["Ru", 3.036, 7.048, 14.738], ["Ru", -0.705, 7.515, 14.903], ["Ru", 4.746, 5.056, 15.29], ["Ru", 1.044, 5.548, 15.591], ["Ru", 0.161, 3.014, 15.743], ["Ru", 2.731, 3.49, 16.02], ["Ru", 1.892, 0.993, 16.206], ["Ru", 4.469, 1.491, 16.422], ["Ru", 1.298, 7.875, 16.632], ["Ru", 3.912, 8.286, 16.926], ["Ru", 3.044, 5.831, 17.218], ["Ru", -0.711, 6.315, 17.429], ["Ru", 4.764, 3.819, 17.658], ["Ru", 1.024, 4.289, 17.901], ["Ru", 0.153, 1.779, 18.133], ["Ru", 2.756, 2.253, 18.38], ["Ru", -0.429, 8.634, 18.625], ["Ru", 4.48, 0.23, 18.842], ["Ru", 1.304, 6.618, 19.104], ["Ru", 3.887, 7.09, 19.351], ["Ru", 3.033, 4.597, 19.585], ["Ru", -0.708, 5.062, 19.823], ["Ru", 4.766, 2.566, 20.064], ["Ru", 1.018, 3.038, 20.307], ["Ru", 0.164, 0.556, 20.536], ["Ru", 2.752, 1.02, 20.783], ["Ru", -0.429, 7.397, 21.021], ["Ru", 2.161, 7.864, 21.262], ["Ru", 1.301, 5.374, 21.503], ["Ru", 3.893, 5.841, 21.75]], "upper_crystal": {"fills_the_heights_above_A": 21.866, "vectors_A": [[-6.3328, 0.0, 0.0], [2.3271, -8.8635, 0.0], [1.732, -2.0202, 0.4809]], "atoms_A": [["Ru", 4.487, 0.235, 18.861], ["Ru", 4.767, 2.571, 20.063]]}}, "run_times": ["r²SCAN relaxation between two leads, in our DFT code (133 atoms): 18 s on one H200.", "r²SCAN transmission in our DFT code (199 atoms): 261 s on one H100.", "PBEsol transmission in our DFT code (199 atoms): 3,133 s on 32 vCPUs (AMD EPYC).", "LAK transmission in our DFT code (199 atoms): 5,285 s on 32 vCPUs (AMD EPYC)."]}